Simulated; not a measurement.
{"formula": "Ba2MgAgAu", "space_group": "P4/nmm", "property": "electric field gradients and quadrupole couplings", "method": {"name": "r²SCAN", "program": "dft", "known_error": "These runs use's own PAW data, which differ from the ground state's."}, "notes": ["The gradients are for atoms at rest. Vzz is the tensor's principal value of largest size. A coupling is the size of eQVzz/h, for the isotope's tabulated quadrupole moment Q (Stone, IAEA, INDC(NDS)-0833, 2021). A site's number counts its element's sites in the structure's order.", "Spin–orbit coupling is left out, which can move the gradients at and beside Au. In our tests it moved some heavy elements' by next to nothing, and Bi's in Bi₂Se₃ by over half."], "caution": "Some of these results are doubtful; see the notes after them.", "structure": {"origin_choice": 2, "cell": {"a": 4.674, "c": 15.936}, "sites": [["Ba", "2c", 0.25, 0.25, 0.1887], ["Ba", "2c", 0.25, 0.25, 0.6015], ["Mg", "2a", 0.75, 0.25, 0], ["Ag", "2c", 0.25, 0.25, 0.8978], ["Au", "2c", 0.25, 0.25, 0.3947]], "relaxed_in": "r²SCAN", "starting_structure": "a calculated one from the Alexandria database"}, "values": {"sites": {"Ba1": {"Vzz_1e21_V_per_m2": -1.05, "asymmetry": 0.0, "isotope": "137Ba", "quadrupole_coupling_size_MHz": 5.98, "highest_NQR_line_MHz": 2.99}, "Ba2": {"Vzz_1e21_V_per_m2": 4.78, "asymmetry": 0.0, "isotope": "137Ba", "quadrupole_coupling_size_MHz": 27.3, "highest_NQR_line_MHz": 13.6}, "Mg": {"Vzz_1e21_V_per_m2": -0.08, "asymmetry": 0.0, "isotope": "25Mg", "quadrupole_coupling_size_MHz": 0.363, "highest_NQR_line_MHz": 0.109}, "Ag": {"Vzz_1e21_V_per_m2": -1.21, "asymmetry": 0.0}, "Au": {"Vzz_1e21_V_per_m2": 3.17, "asymmetry": 0.0, "Vzz_axis": "along c (towards a neighbouring Ba)", "isotope": "197Au", "quadrupole_coupling_size_MHz": 42.0, "highest_NQR_line_MHz": 21.0}}}, "ground_state": {"method": "r²SCAN", "program": "dft", "energy_above_hull_meV_per_atom": 34, "magnetic_order": "none"}, "notes_on_the_results": {"notes": ["At Au, a coarser mesh of k-points changes the gradient by 8%.", "By Löwdin's projections in the DFT code, Au's d orbitals hold 9.72 electrons, and dxy + dx²−y² − (dxz + dyz)/2 − dz² is 0.00, with z along the axis of Vzz. These counts move charge from anions to cations, so they compare only between sites with like neighbours, and to about 0.03 electron. A positive imbalance makes Vzz more positive, but uneven p orbitals, which aren't counted, often outweigh it.", "The gradient at Au is less sure than the known error says. Those of linear gold(I) were 11 to 38% too small, and those of square-planar gold(III) up to 1.9 mm/s off, most of all where the measured one is near zero.", "At Ba1, Ba2, Mg and Ag, a coarser mesh of k-points may change the gradient by up to a quarter, or by 0.04 × 10²¹ V/m² where it is small."]}, "run_times": {"this_property": ["r²SCAN single point with electric field gradients (10 atoms, 1,176 k-points): 2.9 min on 4 vCPUs (Intel Xeon).", "r²SCAN single point with electric field gradients on a coarser k-mesh as a check (10 atoms, 588 k-points): 57 s on 4 vCPUs (Intel Xeon).", "r²SCAN single point (10 atoms, 256 k-points): 24 s on 4 vCPUs (AMD EPYC).", "Together these used 17 vCPU-minutes."]}}